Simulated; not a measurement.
{"formula": "NiMn2O6", "space_group": "P-31m", "property": "effective masses", "method": {"name": "r²SCAN+U+rVV10 without spin–orbit coupling or phonons, as the bare bands' conductivity masses, averaged over each edge's carriers at 300 K", "program": "The DFT code and BoltzTraP2 26.3.1"}, "notes": ["A carrier's mass is the harmonic mean over directions.", "The distance to the next band is the least at one k-point, among the states within 0.1 eV of the edge.", "A density-of-states mass is that of one band with both spins which would hold as many carriers.", "The moments are held in their order, which a real crystal may have lost at 300 K. Another order, even of nearly the same energy, can halve or double a heavy mass.", "These masses can depend strongly on the U, and with the same U two codes differed by a quarter in one of our tests. Real carriers in such a crystal may hop as small polarons, which are left out.", "Coordinates of k are in the reciprocal axes of the conventional cell.", "The remaining notes are on the crystal's structure and ground state.", "In our tests on oxides, the gap in r²SCAN with a U missed measured ones by 0.5 eV on average, and was about as often too wide as too narrow.", "r²SCAN+U+rVV10 can choose the wrong magnetic order, or give one to a crystal that really has none."], "caution": "Some of these results are doubtful; see the notes after them.", "values": {"electron_mass_mₑ": 1.7, "electron_masses_by_direction_mₑ": {"in the ab plane": 1.8, "along c": 1.5}, "electron_density_of_states_mass_mₑ": 2.9, "effective_density_of_conduction_states_at_300_K_per_cm3": 1.2e+20, "conduction_bottom_at": "near k = (0.64, −0.28, 0.33)", "distance_to_the_next_conduction_band_of_its_spin_eV": 0.0, "distance_to_the_conduction_bottom_of_the_other_spin_eV": 0.35, "hole_mass_mₑ": 3.0, "hole_masses_by_direction_mₑ": {"in the ab plane": 2.6, "along c": 4.2}, "hole_density_of_states_mass_mₑ": 8.9, "effective_density_of_valence_states_at_300_K_per_cm3": 6.7e+20, "valence_top_at": "near k = (0.39, −0.2, 0.14)", "distance_to_the_next_valence_band_of_its_spin_eV": 0.01, "distance_to_the_valence_top_of_the_other_spin_eV": 0.2}, "structure": {"cell": {"a": 4.904, "c": 4.42}, "sites": [["Ni", "1a", 0, 0, 0], ["Mn", "2c", "1/3", "2/3", 0], ["O", "6k", 0.3288, 0, 0.2147]], "relaxed_in": "r²SCAN+U+rVV10 (U = 2.4 eV on Ni and 1.7 eV on Mn)", "starting_structure": "a calculated one from the Alexandria database"}, "ground_state": {"method": "r²SCAN+U+rVV10", "program": "dft", "energy_above_hull_meV_per_atom": 148, "magnetic_order": "ferromagnetic"}, "notes_on_the_results": {"notes": ["The gap of these bands, 1.48 eV, is well under HSE06's, 2.68, but HSE06 can overstate the gaps of such compounds, so either may be the nearer.", "The remaining notes are on the crystal's structure and ground state.", "Another structure of this formula, one built by analogy with a form of NiV₂O₆, in space group P-1, lies 27 meV per atom below the crystal."], "on_the_method": {"known_error": "We have no test on magnets or on bands as narrow as its holes', whose masses depend strongly on the functional and the U, and whose real carriers often hop as small polarons."}}, "run_times": {"this_property": ["r²SCAN+U+rVV10 single point with band energies, 6 runs (9 atoms, 640 k-points, spin-polarised): from 4 s (bands at 2 k-points) to 22 s (bands at 320 k-points) on 16 vCPUs, summing to 74 s.", "BoltzTraP2, band interpolation and Boltzmann transport (9 atoms, 8 bands, 594 irreducible k-points): 16 s on 4 vCPUs (AMD EPYC).", "Together these used 21 vCPU-minutes."]}}